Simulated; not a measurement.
{"formula": "Na6Sn2S7", "space_group": "C2/c", "property": "spin–orbit splittings at the band edges", "method": {"name": "r²SCAN with spin–orbit coupling", "program": "dft", "known_error": "In our tests on 11 semiconductors with no atom heavier than tellurium, r²SCAN's split-off energies were typically 5% under the measured ones (in Carrier and Wei, arXiv:cond-mat/0403409), while its gaps are usually too narrow, and its spin splittings have had only one test against measurement (Sakano et al., arXiv:1205.3005)."}, "notes": ["The bands, and so the gap, were made self-consistent with spin–orbit coupling, with no atom moved.", "The crystal has an inversion, which with time reversal keeps every level twofold, so no band's spins are split.", "The remaining notes are on the crystal's structure and ground state.", "The gap in r²SCAN is typically 20 to 30% too narrow, by our tests."], "structure": {"cell": {"a": 9.38, "b": 10.741, "c": 15.234, "beta": 105.42}, "sites": [["Na", "4a", 0, 0, 0], ["Na", "4e", 0, 0.0689, 0.25], ["Na", "8f", 0.1004, 0.3565, 0.5742], ["Na", "8f", 0.2237, 0.2287, 0.8631], ["Sn", "8f", 0.159, 0.4118, 0.3644], ["S", "4e", 0, 0.5466, 0.25], ["S", "8f", 0.0408, 0.2294, 0.3966], ["S", "8f", 0.1216, 0.1341, 0.679], ["S", "8f", 0.2029, 0.4376, 0.9845]], "relaxed_in": "r²SCAN", "starting_structure": "a measured one from the Crystallography Open Database"}, "values": {"r²SCAN_gap_without_the_coupling_eV": 2.65, "r²SCAN_gap_with_the_coupling_eV": 2.65, "valence_top_at": "Γ", "conduction_bottom_at": "Γ", "valence_spin_splitting_meV": 0, "valence_spin_splitting_coefficient_α_eV_Å": 0, "conduction_spin_splitting_meV": 0, "conduction_spin_splitting_coefficient_α_eV_Å": 0}, "ground_state": {"method": "r²SCAN", "program": "dft", "energy_above_hull_meV_per_atom": 17, "magnetic_order": "none"}, "notes_on_the_results": {"notes": ["Without the coupling, neither edge is a threefold level that lies clear of the other bands, so no split-off energy is given."]}, "run_times": {"this_property": ["r²SCAN+SOC single point with band energies (30 atoms, 18 k-points, with a search for the band edges over many further k-points): 46 s on 16 vCPUs (AMD EPYC)."]}}